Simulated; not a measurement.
{"formula": "Ta4CoGe", "space_group": "P4/mcc", "property": "Bader charges", "method": {"name": "r²SCAN, with Bader's analysis of the density", "program": "our DFT code", "known_error": "In our tests on over 100 crystals, our DFT code's and VASP's mean charges of an element differed by 0.01 e in the median, and by about 0.3 e at most, in perchlorates, where our DFT code's match a calculation with all the electrons."}, "notes": ["A Bader charge is not an oxidation state: in a salt it's usually smaller, and in an alloy it also counts how the atoms share the space.", "Our own script averages the atoms' charges, and gives any maximum of the density on a bond between two like atoms of a non-metal or metalloid to those atoms.", "Electrons between the atoms, as in an electride, count as an atom's unless the density has a maximum there.", "The values leave out spin–orbit coupling.", "The remaining notes are on the crystal's structure and ground state.", "r²SCAN puts the magnetic metals Cr, Fe and Co too low in energy beside many of their compounds, so one that has been made can seem unstable, most of all where that element is among its competing phases."], "caution": "The crystal's structure or ground state is in some doubt; see the notes after the results.", "structure": {"cell": {"a": 6.211, "c": 5.022}, "sites": [["Ta", "8m", 0.1466, 0.3284, 0], ["Co", "2a", 0, 0, 0.25], ["Ge", "2c", 0.5, 0.5, 0.25]], "relaxed_in": "r²SCAN", "starting_structure": "a calculated one, made by putting other elements into a structure from the Materials Project or the Crystallography Open Database and relaxing it with the learned potential PET-OMat"}, "values": {"mean_charges_e": {"Ta": 0.67, "Co": -1.45, "Ge": -1.25}, "mean_basin_volumes_Å3": {"Ta": 16.3, "Co": 14.1, "Ge": 17.6}}, "ground_state": {"method": "r²SCAN", "program": "our DFT code", "energy_above_hull_meV_per_atom": 32, "magnetic_order": "none"}, "notes_on_the_results": {"notes": ["The remaining notes are on the crystal's structure and ground state.", "The crystal lies 32 meV per atom above another structure of this formula, one from our own calculations in space group P4/nbm."]}, "run_times": {"this_property": ["Our DFT code, r²SCAN single point with Bader charges (12 atoms, 448 k-points): 1.9 min on 4 vCPUs (AMD EPYC)."]}}